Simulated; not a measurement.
{"formula": "YCu3Pd4O12", "space_group": "Im-3", "property": "magnetocrystalline anisotropy and orbital moments", "method": {"name": "r²SCAN with spin–orbit coupling, by second variation with a local stand-in for r²SCAN's exchange–correlation kernel in the spins' response", "program": "dft", "known_error": "On 20 ferromagnetic metals in our tests, given their measured structures and orders, it had the measured easy direction for 15 and the anisotropy constant within a factor of two for 10, but another order can reverse its sign."}, "notes": ["These values belong to the calculated collinear order, which may well not be the real one, and another order would have others.", "The finest k-mesh has 216 points, with 121 empty bands and a smearing of 0.1 eV.", "By its cubic symmetry the crystal has no anisotropy of second order.", "The remaining notes are on the crystal's structure and ground state.", "r²SCAN+U can choose the wrong magnetic order, or give one to a crystal that really has none."], "caution": "The crystal's structure or ground state is in some doubt; see the notes after the results.", "values": {"anisotropy_constant_MJ_per_m3": null}, "structure": {"cell": {"a": 7.491}, "sites": [["Y", "2a", 0, 0, 0], ["Cu", "6b", 0, 0.5, 0.5], ["Pd", "8c", 0.25, 0.25, 0.25], ["O", "24g", 0, 0.1656, 0.2996]], "relaxed_in": "r²SCAN+U (U = 3 eV on Cu)", "starting_structure": "a calculated one from the Alexandria database"}, "ground_state": {"method": "r²SCAN+U", "program": "dft", "energy_above_hull_meV_per_atom": 51, "magnetic_order": "ferromagnetic", "kind_of_order_is_decided_in_this_method": false}, "notes_on_the_results": {"notes": ["None of the figures below is given as a value, since it is an oxide or a halide that comes out as a metal, which is often false and then spoils the anisotropy.", "Spin–orbit coupling is added to the collinear state by second variation. In r²SCAN the spin moments within atomic spheres are Cu 0.58, Pd 0.09, O 0.08 μB. This calculation leaves out the U, so its moments and gap differ from the ground state's. The net spin moment gives μ₀M = 0.17 T.", "Orbital moments within atomic spheres, in second variation, with the spins along a, and positive where parallel to the atom's spin: Cu 0.034; Pd 0.004 μB.", "The remaining notes are on the crystal's structure and ground state.", "The magnetic order is undecided, since the lowest states are too close to rank with confidence.", "The crystal comes out as a metal with its U, which suits insulators: a U favours moments, and an order of charges or orbitals that would open a gap can be missed."]}, "run_times": {"this_property": ["r²SCAN single point with force-theorem magnetic anisotropy (20 atoms, 6×6×6 k-mesh, spin-polarised): 41 s on 16 vCPUs (Intel Xeon)."]}}